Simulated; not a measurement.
{"formula": "PdCu3N", "space_group": "Pm-3m", "property": "surface energy and work function", "of": {"face": "(1 1 1)", "termination": "half a plane of N, with PdCu3 at 1.11 Å beneath it as cut"}, "method": {"name": "r²SCAN on a slab", "program": "dft", "known_error": "In our r²SCAN tests, work functions were 0.2 eV too low on average and up to 0.7 (37 faces of 16 crystals), and five elements' mean surface energies within 21% of measurement; compounds' are untested."}, "notes": ["The surface stress is rough: in our test on one face of a metal, it went from 0.8 to 1.9 N/m with the mesh and the thickness.", "The cut leaves half of one plane on each side, and a face that ends in a whole plane can have very different values.", "The cut breaks 23.5 Cu–Cu (2.72 Å), 23.5 Pd–Cu (2.72 Å) and 11.7 Cu–N (1.92 Å) bonds per nm², for the two new faces together.", "The slab is bare and stoichiometric. A learned potential (PET-OMat) chose its cut and starting positions, from which r²SCAN relaxed it. A reconstruction may have been missed, and no other thickness was tried."], "caution": "The crystal's structure or ground state is in some doubt; see the notes after the results.", "values": {"surface_energy_J_per_m2": 1.6, "work_function_eV": 5.45, "tensile_surface_stress_averaged_over_directions_N_per_m": 1.4, "outer_atoms_move_out_from_slab_middle_A": {"N": -0.26}}, "structure": {"cell": {"a": 3.843}, "sites": [["Pd", "1a", 0, 0, 0], ["Cu", "3c", 0, 0.5, 0.5], ["N", "1b", 0.5, 0.5, 0.5]], "relaxed_in": "r²SCAN", "starting_structure": "a calculated one from the Open Quantum Materials Database", "slab": {"atoms": 60, "thickness_A": 13.3, "surface_cell": {"a": 5.44, "b": 9.41, "gamma": 90.0}}}, "ground_state": {"method": "r²SCAN", "program": "dft", "energy_above_hull_meV_per_atom": 131, "magnetic_order": "none"}, "notes_on_the_results": {"notes": ["Another cut of this face gives 1.61 J/m², as the mean of its two sides.", "The remaining notes are on the crystal's structure and ground state.", "The ground state's bands, in r²SCAN, touch or overlap only slightly, and that functional can close a real gap."]}, "run_times": {"this_property": ["The learned potential PET-OMat, first guess at the structure, which DFT may not use (5 atoms): 10 s on 4 vCPUs (AMD EPYC).", "The learned potential PET-OMat, screening and relaxations of candidate slabs, 3 runs (at most 112 atoms): from 36 s (1 face) to 2.3 min (7 faces) on 16 vCPUs, summing to 3.6 min.", "r²SCAN relaxation in a fixed cell, 5 runs (cell with vacuum): from 18 s (20 atoms, 100 k-points, 4 steps) to 84 s (60 atoms, 28 k-points, 5 steps) on 16 vCPUs (AMD EPYC), summing to 3.8 min.", "r²SCAN single point, 7 runs: from 18 s (10 atoms, 1,920 k-points) to 1.9 min (60 atoms, 80 k-points, cell with vacuum) on 16 vCPUs (AMD EPYC), summing to 5.5 min.", "r²SCAN single point, 3 runs (5 atoms): from 14 s (3,825 k-points) to 32 s (3,600 k-points) on 4 vCPUs (AMD EPYC), summing to 61 s.", "Together these used 3.5 vCPU-hours.", "These runs were for 5 cuts of its faces together."]}}